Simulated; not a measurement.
{"formula": "Ga3Al", "space_group": "Imm2", "property": "optical response and colour of a metal", "method": {"name": "r²SCAN", "program": "dft", "known_error": "In our tests on 21 metals, its reflectance near 633 nm missed the measured one by 4 percentage points in the median, but by 19 to 28 in copper, TiN and AuAl₂, and in an earlier test by 38 in VN."}, "notes": ["The spectrum is that of independent particles, without local fields or spin–orbit coupling. The free electrons' damping isn't calculated, but taken as 0.1 eV. The transitions between bands are smeared by 0.1 eV, and their lifetimes, which would smooth peaks and dips, are left out.", "A reflectance is a flat surface's at normal incidence, and the colour is that of its mirror reflection in daylight. They and ε are means over polarisations. The film is free-standing and has that mean ε, and the sunlight is AM1.5G. The sphere is far smaller than the wavelength, and a value for a range is a mean over photon energy.", "The lowest plasmon is taken as the first energy at which ε₁ rises through zero with an ε₂ under 2, or under 5 if that zero is sharp. The strongest peak of energy loss can lie far higher. Over 8 eV ε₁ often grazes zero, so the plasmon can be many eV wide, and another zero could have counted. Its energy hasn't been tested against measurement."], "structure": {"cell": {"a": 2.848, "b": 9.87, "c": 4.936}, "sites": [["Ga", "2a", 0, 0, 0], ["Ga", "4d", 0, 0.2355, 0.3429], ["Al", "2b", 0, 0.5, 0.0179]], "relaxed_in": "r²SCAN", "starting_structure": "a calculated one from the Alexandria database"}, "values": {"unscreened_plasma_energy_of_free_electrons_eV": 12.36, "least_unscreened_plasma_energy_over_polarisations_eV": 11.7, "polarisation_of_plasmon_and_onset": "along c", "lowest_plasmon_eV": 14.1, "interband_onset_eV": null, "reflectance_percent": {"450 nm": 96, "550 nm": 96, "633 nm": 96, "650 nm": 96}, "permittivity_at_633_nm": {"ε1": -62, "ε2": 11}, "interband_ε2": {"0.5 eV": 208, "0.75 eV": 134, "1 eV": 74, "1.25 eV": 36, "1.5 eV": 20, "2 eV": 8.1, "3 eV": 2.7, "5 eV": 0.74}, "plasmonic_quality_−ε1/ε2_at_633_nm": 5.8, "colour_CIELAB": {"L*": 98, "a*": 0, "b*": 0, "C*": 0}, "sunlight_absorbed_by_an_opaque_piece_percent": 4, "daylight_through_a_10_nm_film_percent": 9, "width_of_hyperbolic_range_eV": 0.0, "absorption_of_a_small_sphere_in_water_um2_per_um3": {"400 to 700 nm": 1.2, "700 to 1350 nm": 0.31}, "mean_interband_ε2_from_800_to_2500_nm": 86}, "ground_state": {"method": "r²SCAN", "program": "dft", "energy_above_hull_meV_per_atom": 144, "magnetic_order": "none"}, "notes_on_the_results": {"notes": ["The free electrons' plasma energy is 12.36 eV (12.3 along a, 11.7 along b and 13.1 along c). The plasmon is given for light polarised along c, where the crystal conducts best. With the transitions between bands, the lowest plasmon lies at 14.10 eV, where that polarisation's ε₁ rises through zero and ε₂, with the free electrons' part, is 0.04.", "For light polarised along c, the ε₂ of the transitions between bands is already over 1 at 0.3 eV, the lowest energy that is looked at, so no onset is given. But it falls under 1 higher up. Counting only energies below 5 eV, it stays there longest from 4.02 eV, and that stretch lasts up to 21 eV, as far as is looked. A clear window, in which it stays under 1 just above the plasmon, is looked for only where the plasmon lies under 5 eV.", "The absorption of a small sphere of it in water has no strong, clear peak between 0.5 and 5 eV, but rises to 16 μm² per μm³ by 5 eV. The sphere's plasmon needs ε₁ near −3.5 and a small ε₂.", "The remaining notes are on the crystal's structure and ground state.", "Another structure of this formula, one from the Materials Project in space group I4/mmm, lies 16 meV per atom below the crystal."]}, "run_times": {"this_property": ["r²SCAN single point with independent-particle optics (4 atoms, 960 k-points, 480-point k-mesh for the optics, 46 bands, k·p interpolation between the k-points): 89 s on 4 vCPUs (Intel Xeon)."]}}